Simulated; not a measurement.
{"formula": "Pd2Si", "space_group": "P-62m", "property": "Raman spectrum", "method": {"name": "harmonic modes at Γ, from force constants by perturbation theory in r²SCAN", "program": "The DFT code, with our own scripts for the modes and their symmetries", "known_error": "In our tests on 8 metals, half of 23 measured Raman lines were met within 2.1%, but three were 13 to 15% off."}, "notes": ["The lines' areas aren't calculated.", "The k-points can move a metal's low modes far: in our tests a denser mesh raised one by half in one metal, and made a large imaginary one real in another."], "caution": "Some of these results are doubtful; see the notes after them.", "values": {"lines_allowed_by_symmetry": 10, "strongest_line_cm-1": null, "strongest_line_percent_of_area": null, "strongest_line_efficiency_1e-9_per_cm_per_sr": null, "total_efficiency_1e-9_per_cm_per_sr": null, "lines": [{"frequency_cm-1": 123, "symmetry": "A1′", "kinetic_energy_and_motion": "Pd 100%"}, {"frequency_cm-1": 152, "symmetry": "E′", "kinetic_energy_and_motion": "Pd 91%"}, {"frequency_cm-1": 153, "symmetry": "E″", "kinetic_energy_and_motion": "Pd 100%"}, {"frequency_cm-1": 192, "symmetry": "E′", "kinetic_energy_and_motion": "Pd 96%"}, {"frequency_cm-1": 210, "symmetry": "A1′", "kinetic_energy_and_motion": "Pd 100%"}, {"frequency_cm-1": 306, "symmetry": "E′", "kinetic_energy_and_motion": "Si 84%, Pd 16%; stretches Pd–Si"}, {"frequency_cm-1": 336, "symmetry": "E′", "kinetic_energy_and_motion": "Si 96%; stretches Pd–Si"}, {"frequency_cm-1": 348, "symmetry": "E′", "kinetic_energy_and_motion": "Si 93%; stretches Pd–Si"}], "other_lines_cm-1": [84, 131], "optical_modes_by_where_symmetry_allows_them": {"Raman": "2A1′ + 2E″", "infrared": "3A2″", "Raman and infrared": "6E′", "neither Raman nor infrared": "A1″ + 2A2′"}}, "structure": {"cell": {"a": 6.464, "c": 3.509}, "sites": [["Pd", "3f", 0.3937, 0, 0], ["Pd", "3g", 0.7354, 0, 0.5], ["Si", "1a", 0, 0, 0], ["Si", "2d", "1/3", "2/3", 0.5]], "relaxed_in": "r²SCAN", "starting_structure": "a measured one from the Crystallography Open Database"}, "ground_state": {"method": "r²SCAN", "program": "dft", "energy_above_hull_meV_per_atom": 0, "magnetic_order": "none"}, "notes_on_the_results": {"notes": ["Of the 10 lines, 8 are described in full.", "In r²SCAN the crystal has no gap, so any laser would be in resonance.", "A separate calculation of its harmonic spectrum, by frozen waves, found no imaginary mode at its own wavevectors."]}, "run_times": {"this_property": ["r²SCAN DFPT Γ-point phonons with their ground state (9 atoms, 896 k-points): 12 min on 16 vCPUs (AMD EPYC)."]}}